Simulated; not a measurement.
{"formula": "Ba5In2P6", "space_group": "Pbam", "property": "band gap under pressure", "method": {"name": "r²SCAN+rVV10, from cells of slightly less and more volume with the shape and atoms relaxed, at 0 K", "program": "dft", "known_error": "In our tests of r²SCAN on nine mostly stiff crystals without moments, the gap's dE/d ln V was on average 1.0 eV from the measured one and its dE/dP 7 meV per GPa, though a soft crystal's error per GPa can be many times that."}, "caution": "Some of these results are doubtful; see the notes after them.", "values": {"gap_slope_with_pressure_meV_per_GPa": 16.2, "gap_slope_with_log_volume_eV": -0.73, "least_direct_gap_slope_with_log_volume_eV": -0.72, "hydrostatic_bulk_modulus_GPa": 45.0}, "structure": {"cell": {"a": 12.493, "b": 14.143, "c": 4.399}, "sites": [["Ba", "2a", 0, 0, 0], ["Ba", "4g", 0.0818, 0.2588, 0], ["Ba", "4g", 0.1766, 0.5121, 0], ["In", "4h", 0.1773, 0.7132, 0.5], ["P", "4g", 0.1622, 0.8121, 0], ["P", "4h", 0.0088, 0.4208, 0.5], ["P", "4h", 0.158, 0.1041, 0.5]], "relaxed_in": "r²SCAN+rVV10", "starting_structure": "a guess, made by putting other elements into another crystal's structure, and relaxing or resizing it with learned potentials"}, "ground_state": {"method": "r²SCAN+rVV10", "program": "dft", "energy_above_hull_meV_per_atom": 17, "band_gap_eV": 0.32, "magnetic_order": "none"}, "notes_on_the_results": {"notes": ["With 1% less and more volume (steps of 0.01 in ln V), and the shape and atoms relaxed, the pressure changes by +0.46 and −0.44 GPa, which is a bulk modulus of 45.0 GPa. Each 1% of volume changes a by 0.30%, b by 0.39% and c by 0.31%.", "The r²SCAN+rVV10 gap changes by +7 meV when squeezed and by −8 meV when stretched, so dE/d ln V is −0.73 eV and dE/dP is 16.2 meV per GPa.", "The gap stays direct, so the least direct gap has nearly the same slope.", "A slope of under 1 eV in the volume is within the method's error, so even its sign is unsure.", "The remaining notes are on the crystal's structure and ground state.", "In r²SCAN+rVV10, a gap as narrow as this crystal's is often half the real one, or less."]}, "run_times": {"this_property": ["r²SCAN+rVV10 relaxation in a fixed cell, 6 runs (26 atoms, 48 k-points): from 16 s (1 step) to 77 s (5 steps) on 16 vCPUs (Intel Xeon), summing to 5.2 min.", "r²SCAN+rVV10 single point with band energies, 3 runs (26 atoms, 32 k-points, bands at 24 k-points): 17 to 30 s each on 16 vCPUs (Intel Xeon), summing to 69 s.", "Together these used 1.7 vCPU-hours."]}}